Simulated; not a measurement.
{"formula": "ZrPd2P2", "space_group": "P-3m1", "property": "relaxed structure and formation energy", "method": {"name": "r²SCAN", "program": "dft", "known_error": "On compounds other than oxides and halides in our tests, it missed measured formation enthalpies by 0.06 eV per atom and volumes by 1.6% on average. Its competing phases and elements may have used any of our builds. Put on one zero, their energies agreed within 0.13 meV per atom in nine of ten, but about one magnetic run in fifty ended in another state."}, "notes": ["A learned potential took the relaxation's first steps, and DFT finished it. No distortion of lower symmetry was looked for, except any that an order of spins or orbitals brings, so the crystal may be unstable against one.", "The hull is built from a list of measured and predicted phases of these elements, in the same method. Most of those were relaxed by a learned potential and then loosely by DFT, which in a few left the potential's cell as it was.", "In our tests the cohesive energies of 22 transition metals missed by 0.4 eV per atom on average, and a compound carries its elements' errors in proportion.", "The states at the Fermi level are averaged over about 0.1 eV.", "Our list of phases has no other structure of this formula, so none was compared."], "structure": {"cell": {"a": 3.904, "c": 6.272}, "sites": [["Zr", "1a", 0, 0, 0], ["Pd", "2d", "1/3", "2/3", 0.3586], ["P", "2d", "1/3", "2/3", 0.7585]], "relaxed_in": "r²SCAN", "before_relaxation": {"source": "a calculated one, made by putting other elements into a structure from the Materials Project or the Crystallography Open Database and relaxing it with the learned potential PET-OMat", "space_group": "P-3m1", "cell": {"a": 3.94, "c": 6.238}, "sites": [["Zr", "1a", 0, 0, 0], ["Pd", "2d", "1/3", "2/3", 0.3565], ["P", "2d", "1/3", "2/3", 0.7586]]}}, "values": {"formation_energy_eV_per_atom": -0.902, "energy_above_hull_meV_per_atom": 25, "cohesive_energy_eV_per_atom": 5.03, "band_gap_eV": 0.0, "states_at_fermi_level_per_eV_per_atom": 0.65, "unenhanced_sommerfeld_coefficient_mJ_per_K2_per_mol_of_atoms": 1.53, "density_g_per_cm3": 7.34, "volume_Å3_per_atom": 16.56, "magnetic_order": "none", "dimensions_of_bonding": 3, "is_polar": false, "nearest_neighbours_Å": {"Pd–P": 2.37, "Zr–P": 2.72}, "neighbours": {"Zr": "6 P at 2.72 Å and 6 Pd at 3.18 Å [ZrP₆ octahedron]", "Pd": "4 P (3 at 2.37 and 1 at 2.51 Å), 3 Pd at 2.87 Å and 3 Zr at 3.18 Å [PdP₄ tetrahedron]", "P": "4 Pd (3 at 2.37 and 1 at 2.51 Å) and 3 Zr at 2.72 Å"}, "shortest_distances_of_other_pairs_Å": {"Zr–Zr": 3.9}, "lowest_mixture_of_other_formulas": [{"formula": "Pd3P", "space_group": "Pnma", "share_of_atoms": 0.48, "formation_energy_eV_per_atom": -0.509, "structure_is_from": "the Materials Project"}, {"formula": "ZrP", "space_group": "P6_3/mmc", "share_of_atoms": 0.4, "formation_energy_eV_per_atom": -1.557, "structure_is_from": "the Materials Project"}, {"formula": "PdP2", "space_group": "C2/c", "share_of_atoms": 0.12, "formation_energy_eV_per_atom": -0.497, "structure_is_from": "the Materials Project"}], "energy_above_that_mixture_meV_per_atom": 25}, "notes_on_the_results": {"notes": ["Through its 6 P, Zr shares edges with 6 Zr and 6 Pd, and corners with 12 Pd. Through its 4 P, Pd shares edges with 3 Zr and 3 Pd, and corners with 6 Zr and 6 Pd (Pd–P–Pd 111°).", "The formation energy is relative to ω-Zr (lower in r²SCAN than its usual form), fcc Pd (ferromagnetic in r²SCAN, unlike the real metal; the moments lower that metal by about 10 meV per Pd atom) and black P (measured enthalpies usually start from red P or else from white P, which lies higher).", "No lower state came from starting with parallel or opposed spins."]}, "run_times": {"relaxation_and_ground_state": ["The learned potential PET-MAD, first guess at the structure, which DFT may not use (5 atoms): 11 s on 4 vCPUs (Intel Xeon).", "r²SCAN single point, 10 runs: from 6 s (5 atoms, 450 k-points, light settings) to 16 s (10 atoms, 225 k-points, spin-polarised, light settings) on 4 vCPUs (AMD EPYC), summing to 1.8 min.", "r²SCAN single point, 2 runs (10 atoms, 288 k-points, spin-polarised, light settings): 10 to 11 s each on 16 vCPUs (AMD EPYC).", "r²SCAN relaxation (5 atoms, 450 k-points, 6 steps): 13 s on 4 vCPUs (AMD EPYC).", "r²SCAN single point with band energies (5 atoms, 700 k-points, bands at 323 k-points): 14 s on 4 vCPUs (AMD EPYC).", "Together these used 15 vCPU-minutes."]}}